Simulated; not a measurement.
{"formula": "GaVO2", "space_group": "R-3m", "property": "surface energy and work function", "of": {"face": "(0 1 -1 5)", "termination": "half a plane of Ga, with O at 0.93 Å beneath it as cut"}, "method": {"name": "r²SCAN on a slab", "program": "dft", "known_error": "In our r²SCAN tests on four faces of Fe and Ni, work functions were 0.25 to 1.0 eV too low, and Fe's mean surface energy matched measurement; other magnets' are untested."}, "notes": ["The slab was started in the crystal's magnetic order, and no other was tried at the face.", "The surface stress is rough: in our test on one face of a metal, it went from 0.8 to 1.9 N/m with the mesh and the thickness.", "The moments are sizes, for each element's outermost atoms, however deep those lie. Each is within a sphere whose radius is about 0.4 of its atom's shortest bond, so a change in that bond at the face changes the value by that alone.", "The cut leaves half of one plane on each side, and a face that ends in a whole plane can have very different values.", "The cut breaks 9.1 V–O (1.96 Å) and 4.6 Ga–O (2.06 Å) bonds per nm², for the two new faces together.", "The slab's atoms weren't shaken in DFT, so any distortion that orders the orbitals at the face may have been missed. In our tests with a U on six faces whose ions have a choice of orbitals, shaking lowered two surface energies, by 12 and 23%.", "The slab is bare and stoichiometric. A learned potential (PET-OMat) chose its cut and starting positions, from which r²SCAN relaxed it. A reconstruction may have been missed, and no other thickness was tried.", "The remaining notes are on the crystal's structure and ground state.", "Without a U, r²SCAN can turn an insulating oxide or halide with moments into a metal.", "r²SCAN can give a metal moments that are too large, or that the real one lacks, and can choose the wrong order."], "caution": "Some of these results are doubtful; see the notes after them.", "values": {"surface_energy_J_per_m2": 1.09, "work_function_eV": 3.76, "tensile_surface_stress_averaged_over_directions_N_per_m": -1.0, "outer_atoms_move_out_from_slab_middle_A": {"Ga": 0.1}, "moment_within_spheres_of_topmost_atoms_μB": {"V": 1.39}, "their_moment_within_spheres_in_the_crystal_μB": {"V": 1.34}}, "structure": {"cell": {"a": 2.861, "c": 19.016}, "sites": [["Ga", "3a", 0, 0, 0], ["V", "3b", 0, 0, 0.5], ["O", "6c", 0, 0, 0.1082]], "relaxed_in": "r²SCAN", "starting_structure": "a calculated one from the Alexandria database", "slab": {"atoms": 96, "thickness_A": 12.3, "surface_cell": {"a": 5.79, "b": 15.14, "gamma": 90.0}}}, "ground_state": {"method": "r²SCAN", "program": "dft", "energy_above_hull_meV_per_atom": 146, "magnetic_order": "antiferromagnetic"}, "notes_on_the_results": {"notes": ["Relaxing forms new Ga–O bonds of 2.09 Å in place of severed ones.", "It moves Ga atoms by up to 1.8 Å, so the values are of a face that has rearranged, and may no longer end as it was cut.", "In r²SCAN+U (U = 1 eV on V) the crystal is a metal. Here it's relaxed and cut without the U, which our slabs keep only for closed shells, or for magnets with a clear gap. The slab's d or f electrons may still have settled in other orbitals than the crystal's, which isn't checked directly.", "The remaining notes are on the crystal's structure and ground state.", "In its magnetic order, a distortion strains the crystal by up to 1.4% and shifts atoms by up to 0.07 Å, which is averaged out in the structure that is given."]}, "run_times": {"this_property": ["The learned potential PET-OMat, first guess at the structure, which DFT may not use (16 atoms): 9 s on 4 vCPUs (Intel Xeon).", "The learned potential PET-OMat, screening and relaxations of candidate slabs, 4 runs: from 97 s (at most 96 atoms, 1 face) to 5.7 min (at most 147 atoms, 2 faces) on 16 vCPUs, summing to 14 min.", "r²SCAN relaxation in a fixed cell (32 atoms, 56 k-points, spin-polarised, cell with vacuum, 7 steps): 2.6 min on 16 vCPUs (AMD EPYC).", "r²SCAN single point, 2 runs (spin-polarised): 65 s (16 atoms, 1,320 k-points) and 1.8 min (32 atoms, 120 k-points, cell with vacuum) on 16 vCPUs (AMD EPYC).", "r²SCAN single point (16 atoms, 1,280 k-points, spin-polarised): 8 s on one H100 GPU.", "r²SCAN relaxation in a fixed cell, 2 runs (96 atoms, 21 k-points, spin-polarised, cell with vacuum): 13 min (10 steps) and 16 min (22 steps) on 16 vCPUs.", "r²SCAN single point, 3 runs (spin-polarised): from 1.7 min (32 atoms, 700 k-points) to 8.4 min (96 atoms, 40 k-points, cell with vacuum) on 16 vCPUs (AMD EPYC), summing to 18 min.", "Together these used 18 vCPU-hours and 8 s of an H100.", "These runs were for 3 cuts of its faces together."]}}